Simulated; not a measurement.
{"series": "Loss of OMe from M(OMe)2 as a radical, in the gas", "what_changes": "the central atom, M", "about": "These values are gathered from the members' own records, and the series may have further members that aren't given here. A pair of members is compared in the methods that have both. The methods disagree on it if two put it in opposite orders, each by more than any stated margin, and it's otherwise too close to tell if one is within that margin. Signs are counted likewise. A percentage is null where the mean size is within the margin. Agreement between methods doesn't show that they're right.", "quantities": [{"quantity": "the reaction's enthalpy at 298 K, in kJ/mol", "methods_and_checks": ["Single points, in Gaussian bases, on PBE0-D3(BJ) structures, with shared vibrational and spin–orbit terms. CCSD(T) is in a triple-zeta basis, with MP2's correction to quadruple zeta. A member may never have been made. The check that follows covers only the members that are marked as within it. On 36 measured main-group bond enthalpies (nearly all to H, halogens or alkyls, and none of them to Ga or In), ωB97M-V is off by a mean of 10 kJ/mol (3.1%), and passes the marks that were set beforehand."], "members": [{"member": "Be(OMe)2", "ωB97M-V": 510.1, "PBE0-D3(BJ)": 479.4, "r²SCAN-D4": 472.5, "ωB97M(2)": 498.6, "CCSD(T)": 513.3}, {"member": "Mg(OMe)2", "ωB97M-V": 390.9, "PBE0-D3(BJ)": 360.8, "r²SCAN-D4": 361.1, "ωB97M(2)": 376.5, "CCSD(T)": 398.9}, {"member": "Ca(OMe)2", "ωB97M-V": 399.2, "PBE0-D3(BJ)": 372.8, "r²SCAN-D4": 378.4, "ωB97M(2)": 388.5, "CCSD(T)": 403.6}, {"member": "Sr(OMe)2", "ωB97M-V": 378.8, "PBE0-D3(BJ)": 353.5, "r²SCAN-D4": 357.8, "ωB97M(2)": 369.1, "CCSD(T)": 381.4}, {"member": "Ba(OMe)2", "ωB97M-V": 386.5, "PBE0-D3(BJ)": 363.0, "r²SCAN-D4": 367.4, "ωB97M(2)": 376.3, "CCSD(T)": 380.7}, {"member": "Zn(OMe)2", "ωB97M-V": 337.0, "PBE0-D3(BJ)": 319.2, "r²SCAN-D4": 318.6, "ωB97M(2)": 346.4, "CCSD(T)": 358.7}, {"member": "Cd(OMe)2", "ωB97M-V": 271.2, "PBE0-D3(BJ)": 249.5, "r²SCAN-D4": 246.7, "ωB97M(2)": 274.4, "CCSD(T)": 278.7}, {"member": "Ge(OMe)2", "ωB97M-V": 379.6, "PBE0-D3(BJ)": 365.9, "r²SCAN-D4": 367.2, "ωB97M(2)": 390.8, "CCSD(T)": 388.7}, {"member": "Sn(OMe)2", "ωB97M-V": 335.8, "PBE0-D3(BJ)": 322.8, "r²SCAN-D4": 325.0, "ωB97M(2)": 346.4, "CCSD(T)": 345.6}, {"member": "Pb(OMe)2", "ωB97M-V": 263.5, "PBE0-D3(BJ)": 254.2, "r²SCAN-D4": 256.8, "ωB97M(2)": 275.3, "CCSD(T)": 276.0}, {"member": "S(OMe)2", "ωB97M-V": 264.2, "PBE0-D3(BJ)": 249.9, "r²SCAN-D4": 243.7, "ωB97M(2)": 269.3, "CCSD(T)": 268.0}, {"member": "Se(OMe)2", "ωB97M-V": 233.7, "PBE0-D3(BJ)": 225.5, "r²SCAN-D4": 221.5, "ωB97M(2)": 246.0, "CCSD(T)": 243.7}, {"member": "Te(OMe)2", "ωB97M-V": 226.3, "PBE0-D3(BJ)": 217.6, "r²SCAN-D4": 214.0, "ωB97M(2)": 239.1, "CCSD(T)": 238.4}], "agreement": {"margin": 4.0, "all methods": {"on_each_member's_sign": {"agree": 13, "disagree": 0}, "on_each_pair's_order": {"agree": 67, "disagree": 5, "too_close_to_tell": 6}}, "PBE0-D3(BJ) against ωB97M-V": {"on_each_member's_sign": {"agree": 13, "disagree": 0}, "on_each_pair's_order": {"agree": 70, "disagree": 2, "too_close_to_tell": 6}, "mean_difference": -18.7, "mean_absolute_difference_as_percent_of_the_mean_size": 5.5, "mean_absolute_difference_in_changes_between_members_as_percent_of_their_mean_size": 10.2}, "r²SCAN-D4 against ωB97M-V": {"on_each_member's_sign": {"agree": 13, "disagree": 0}, "on_each_pair's_order": {"agree": 69, "disagree": 3, "too_close_to_tell": 6}, "mean_difference": -18.9, "mean_absolute_difference_as_percent_of_the_mean_size": 5.6, "mean_absolute_difference_in_changes_between_members_as_percent_of_their_mean_size": 10.2}, "ωB97M(2) against ωB97M-V": {"on_each_member's_sign": {"agree": 13, "disagree": 0}, "on_each_pair's_order": {"agree": 70, "disagree": 2, "too_close_to_tell": 6}, "mean_difference": 1.53, "mean_absolute_difference_as_percent_of_the_mean_size": 3.0, "mean_absolute_difference_in_changes_between_members_as_percent_of_their_mean_size": 13.2}, "CCSD(T) against ωB97M-V": {"on_each_member's_sign": {"agree": 13, "disagree": 0}, "on_each_pair's_order": {"agree": 72, "disagree": 1, "too_close_to_tell": 5}, "mean_difference": 7.61, "mean_absolute_difference_as_percent_of_the_mean_size": 2.5, "mean_absolute_difference_in_changes_between_members_as_percent_of_their_mean_size": 7.7}}}, {"quantity": "the length of the bond that breaks, in Å", "methods_and_checks": ["Relaxed in PBE0-D3(BJ), in the DFT code. On 33 measured gas-phase bond lengths, PBE0-D3(BJ) is off by a mean of 0.009 Å (0.5%), and passes the marks that were set beforehand."], "members": [{"member": "Be(OMe)2", "PBE0-D3(BJ)": 1.407}, {"member": "Mg(OMe)2", "PBE0-D3(BJ)": 1.756}, {"member": "Ca(OMe)2", "PBE0-D3(BJ)": 2.023}, {"member": "Sr(OMe)2", "PBE0-D3(BJ)": 2.15}, {"member": "Ba(OMe)2", "PBE0-D3(BJ)": 2.253}, {"member": "Zn(OMe)2", "PBE0-D3(BJ)": 1.752}, {"member": "Cd(OMe)2", "PBE0-D3(BJ)": 1.959}, {"member": "Ge(OMe)2", "PBE0-D3(BJ)": 1.793}, {"member": "Sn(OMe)2", "PBE0-D3(BJ)": 1.986}, {"member": "Pb(OMe)2", "PBE0-D3(BJ)": 2.09}, {"member": "S(OMe)2", "PBE0-D3(BJ)": 1.628}, {"member": "Se(OMe)2", "PBE0-D3(BJ)": 1.778}, {"member": "Te(OMe)2", "PBE0-D3(BJ)": 1.944}]}]}